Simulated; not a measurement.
{"series": "ZrO2 with 1 X on cation sites and 1 anion vacancy, in a cell of 32 formula units, as a (111) film at -2% strain", "what_changes": "the element X", "about": "These values are gathered from the members' own records, and the series may have further members that aren't given here. A pair of members is compared in the methods that have both. The methods disagree on it if two put it in opposite orders, each by more than any stated margin, and it's otherwise too close to tell if one is within that margin. Signs are counted likewise. A percentage is null where the mean size is within the margin. Agreement between methods doesn't show that they're right.", "quantities": [{"quantity": "the tetragonal (P4₂/nmc) phase's energy over that of the polar phase in the film's named orientation, in meV per formula unit"}, {"quantity": "the best-oriented polar phase's energy over that of the polar phase in the film's named orientation, in meV per formula unit"}, {"quantity": "the polar phase's gap, in eV", "methods_and_checks": ["DFT, from structures that the learned potential PET-MAD proposed. Each semilocal functional has its own relaxations, and any other method is a single point on those of r²SCAN+rVV10. A film is a bulk cell, strained from its own composition's stress-free polar phase. The gap counts a defect's level. The nearest checks against measurements follow. The HSE06 gap, against a film of Hf0.5Zr0.5O2: 6% too high on 1 value (mark 10%). This met our marks."], "agreement": {"margin": 0.03, "all methods": {"on_each_pair's_order": {"agree": 8, "disagree": 0, "too_close_to_tell": 7}}}}, {"quantity": "the barrier to uniform reversal by the tetragonal structure, in meV per formula unit"}, {"quantity": "the barrier to uniform reversal across the cation planes, in meV per formula unit"}, {"quantity": "the barrier on the lowest free path found, in meV per formula unit"}, {"quantity": "the polarisation that reverses by the tetragonal structure, in μC/cm²", "methods_and_checks": ["DFT, from structures that the learned potential PET-MAD proposed. Each semilocal functional has its own relaxations, and any other method is a single point on those of r²SCAN+rVV10. A film is a bulk cell, strained from its own composition's stress-free polar phase. The nearest checks against measurements follow, for r²SCAN+rVV10. The polarisation by the tetragonal route, against spontaneous ones inferred from Y-doped HfO2 films: 12% off on 3 values (mark 20%). This met our marks. That polarisation, against √3 times the remanent one of (111) HfO2 films with Ce, Y or Zr: 2.1 times as large on 5 values (mark 20%); the changes are 46% off; 2 of 2 go the right way. This missed our marks. A remanent value counts only the part of a film that is polar and switches."], "agreement": {"margin": 0.3, "all methods": {"on_each_pair's_order": {"agree": 5, "disagree": 0, "too_close_to_tell": 5}}}}, {"quantity": "the polarisation that reverses across the cation planes, in μC/cm²", "methods_and_checks": ["DFT, from structures that the learned potential PET-MAD proposed. Each semilocal functional has its own relaxations, and any other method is a single point on those of r²SCAN+rVV10. A film is a bulk cell, strained from its own composition's stress-free polar phase. The nearest checks against measurements follow, for r²SCAN+rVV10. The polarisation by the tetragonal route, against spontaneous ones inferred from Y-doped HfO2 films: 12% off on 3 values (mark 20%). This met our marks. That polarisation, against √3 times the remanent one of (111) HfO2 films with Ce, Y or Zr: 2.1 times as large on 5 values (mark 20%); the changes are 46% off; 2 of 2 go the right way. This missed our marks. A remanent value counts only the part of a film that is polar and switches."], "agreement": {"margin": 0.3, "all methods": {"on_each_pair's_order": {"agree": 12, "disagree": 0, "too_close_to_tell": 3}}}}]}